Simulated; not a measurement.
{"formula": "Sc6HfZr2", "space_group": "C2/m", "property": "relaxed structure and formation energy", "method": {"name": "r²SCAN", "program": "dft", "known_error": "On alloys and other crystals with few anions or none in our tests, it missed measured formation enthalpies by 0.05 eV per atom and volumes by 1.5% on average. Its competing phases and elements may have used any of our builds. Put on one zero, their energies agreed within 0.13 meV per atom in nine of ten, but about one magnetic run in fifty ended in another state."}, "notes": ["A learned potential took the relaxation's first steps, and DFT finished it. No distortion of lower symmetry was looked for, except any that an order of spins or orbitals brings, so the crystal may be unstable against one.", "The values with spin–orbit coupling rest on a further run, with no atom moved and the spins started along c. All the others leave it out.", "The hull is built from a list of measured and predicted phases of these elements, in the same method. Most of those were relaxed by a learned potential and then loosely by DFT, which in a few left the potential's cell as it was.", "In our tests the cohesive energies of 22 transition metals missed by 0.4 eV per atom on average, and a compound carries its elements' errors in proportion.", "The states at the Fermi level are averaged over about 0.1 eV.", "A label such as Sc1 counts that element's sites, in the structure's order.", "The formation energy is relative to hcp Sc (ferromagnetic in r²SCAN, unlike the real metal; the moments lower that metal by about 40 meV per Sc atom), hcp Hf and ω-Zr (lower in r²SCAN than its usual form).", "Our list of phases has no other structure of this formula, so none was compared."], "caution": "Some of these results are doubtful; see the notes after them.", "structure": {"cell": {"a": 15.908, "b": 3.253, "c": 10.901, "beta": 129.62}, "sites": [["Sc", "4i", 0.0342, 0, 0.7421], ["Sc", "4i", 0.3005, 0, 0.9253], ["Sc", "4i", 0.3672, 0, 0.4085], ["Hf", "2a", 0, 0, 0], ["Zr", "4i", 0.3351, 0, 0.6697]], "relaxed_in": "r²SCAN", "before_relaxation": {"source": "a calculated one from the Alexandria database", "space_group": "C2/m", "cell": {"a": 15.646, "b": 3.245, "c": 10.804, "beta": 129.07}, "sites": [["Sc", "4i", 0.0348, 0, 0.742], ["Sc", "4i", 0.2998, 0, 0.9254], ["Sc", "4i", 0.3671, 0, 0.4083], ["Hf", "2a", 0, 0, 0], ["Zr", "4i", 0.3356, 0, 0.6707]]}}, "values": {"formation_energy_eV_per_atom": 0.029, "energy_above_hull_meV_per_atom": 39, "cohesive_energy_eV_per_atom": 4.63, "band_gap_eV": 0.0, "states_at_fermi_level_per_eV_per_atom": 1.16, "unenhanced_sommerfeld_coefficient_mJ_per_K2_per_mol_of_atoms": 2.73, "density_g_per_cm3": 4.82, "volume_Å3_per_atom": 24.14, "magnetic_order": "ferromagnetic", "kind_of_order_is_decided_in_this_method": false, "net_moment_μB_per_formula_unit": 2.99, "formation_energy_with_spin_orbit_eV_per_atom": 0.027, "band_gap_with_spin_orbit_eV": 0.0, "states_at_fermi_level_with_spin_orbit_per_eV_per_atom": 1.15, "dimensions_of_bonding": 3, "is_polar": false, "nearest_neighbours_Å": {"Sc–Zr": 3.16, "Sc–Hf": 3.18}, "neighbours": {"Sc1": "2 Zr at 3.18 Å, 1 Hf at 3.19 Å and 9 Sc at 3.25 to 3.34 Å [anticuboctahedron]", "Sc2": "1 Zr at 3.16 Å, 2 Hf at 3.18 Å and 9 Sc at 3.25 to 3.35 Å [anticuboctahedron]", "Sc3": "3 Zr at 3.20 Å and 9 Sc (2 at 3.25, 4 at 3.26 and 3 at 3.33 Å) [anticuboctahedron]", "Hf": "6 Sc (4 at 3.18 and 2 at 3.19 Å), 4 Zr at 3.23 Å and 2 Hf at 3.25 Å [cuboctahedron]", "Zr": "6 Sc (1 at 3.16, 2 at 3.18 and 3 at 3.20 Å), 2 Hf at 3.23 Å and 4 Zr (2 at 3.25 and 2 at 3.30 Å) [cuboctahedron]"}, "lowest_mixture_of_other_formulas": [{"formula": "Sc", "share_of_atoms": 0.667}, {"formula": "HfZr2", "space_group": "P6/mmm", "share_of_atoms": 0.333, "formation_energy_eV_per_atom": -0.03, "structure_is_from": "OQMD"}], "energy_above_that_mixture_meV_per_atom": 39}, "notes_on_the_results": {"notes": ["The magnetic order is undecided, since the lowest states are too close to rank with confidence. DFT often gives a metal weak moments that the real one lacks, so this one's may not be real."]}, "run_times": {"relaxation_and_ground_state": ["The learned potential PET-MAD, first guess at the structure, which DFT may not use (9 atoms): 13 s on 4 vCPUs (AMD EPYC).", "r²SCAN single point, 2 runs (9 atoms): 17 s (180 k-points, light settings) and 19 s (48 k-points, spin-polarised) on 4 vCPUs (AMD EPYC).", "r²SCAN single point, 39 runs (spin-polarised): from 11 s (9 atoms, 180 k-points, light settings) to 2.7 min (18 atoms, 96 k-points, light settings) on 16 vCPUs, summing to 31 min.", "r²SCAN relaxation, 3 runs (spin-polarised): from 23 s (9 atoms, 192 k-points, 4 steps) to 83 s (18 atoms, 96 k-points, 5 steps) on 16 vCPUs (AMD EPYC), summing to 2.9 min.", "r²SCAN single point with band energies (9 atoms, 600 k-points, bands at 309 k-points, spin-polarised): 53 s on 16 vCPUs (AMD EPYC).", "r²SCAN single point with density of states (9 atoms, 108 k-points, 864-point k-mesh for the density of states, spin-polarised): 18 s on 16 vCPUs (AMD EPYC).", "r²SCAN+SOC single point with density of states (9 atoms, 108 k-points, 864-point k-mesh for the density of states): 75 s on 16 vCPUs (AMD EPYC).", "Together these used 9.8 vCPU-hours."]}}